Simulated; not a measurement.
{"formula": "Ti3Ni2Ru", "space_group": "P4/mmm", "property": "Mössbauer parameters", "of": {"nucleus": "99Ru"}, "method": {"name": "r²SCAN", "program": "dft", "known_error": "In our tests its isomer shifts missed 11 measured ones by 0.06 mm/s on average, of a range of 1.9."}, "notes": ["The parameters are for atoms at rest. Velocities are for the γ ray of 89.4 keV. The coupling is eQVzz, for the excited level's tabulated quadrupole moment Q of +231 mb (Stone, IAEA, INDC(NDS)-0833, 2021).", "The hyperfine field rests on the calculated magnetic order, leaves out its orbital and dipolar parts, which can be as large, and isn't given as a value. In our tests on two oxides, with parallel spins, it was 0.9 and 2.9 times the measured one.", "The isomer shift is against Ru metal, from the density at the nucleus by a straight line that is fitted to the measured shifts of 11 sites. Four of those are complex ions, which we calculated in salts of our own choice. We haven't compared this nucleus's calculated couplings with measured ones.", "The gradients are those of the magnetic state, whose order, uneven filling of the orbitals or slight distortion can give a site a gradient or an asymmetry that the structure's symmetry forbids."], "caution": "The crystal's structure or ground state is in some doubt; see the notes after the results.", "structure": {"cell": {"a": 3.055, "c": 8.836}, "sites": [["Ti", "1a", 0, 0, 0], ["Ti", "2g", 0, 0, 0.3286], ["Ni", "2h", 0.5, 0.5, 0.1625], ["Ru", "1d", 0.5, 0.5, 0.5]], "relaxed_in": "r²SCAN", "starting_structure": "a calculated one from the Alexandria database"}, "values": {"sites": {"Ru": {"isomer_shift_mm_per_s": 0.1, "quadrupole_coupling_mm_per_s": 0.14, "Vzz_1e21_V_per_m2": 1.87, "asymmetry": 0, "Vzz_axis": "along c", "contact_hyperfine_field_T": null}}}, "ground_state": {"method": "r²SCAN", "program": "dft", "energy_above_hull_meV_per_atom": 58, "magnetic_order": "antiferromagnetic", "kind_of_order_is_decided_in_this_method": false}, "notes_on_the_results": {"notes": ["At Ru the calculation gives a contact hyperfine field of zero.", "By Löwdin's projections, Ru's d orbitals hold 7.45 electrons, and dxy + dx²−y² − (dxz + dyz)/2 − dz² is −0.01, with z along the axis of Vzz. These counts move charge from anions to cations, so they compare only between sites with like neighbours, and to about 0.03 electron. A positive imbalance makes Vzz more positive, but uneven p orbitals, which aren't counted, often outweigh it.", "The remaining notes are on the crystal's structure and ground state.", "The magnetic order is undecided, since the lowest states are too close to rank with confidence. Only some starts reach its moments, and DFT often gives such a metal moments that the real one lacks, so this one's may not be real."]}, "run_times": {"this_property": ["r²SCAN single point with electric field gradients, 2 runs (12 atoms, spin-polarised): 38 s (512 k-points) and 59 s (1,156 k-points) on 16 vCPUs (AMD EPYC).", "r²SCAN single point (12 atoms, 512 k-points, spin-polarised): 41 s on 16 vCPUs (AMD EPYC).", "Together these used 37 vCPU-minutes."]}}